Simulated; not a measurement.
{"formula": "ZnBeTe2", "space_group": "Pmn2_1", "property": "point defect", "of": {"defect": "N on Te's site", "site": ["Te", "2a", 0, 0.4316, 0.8623]}, "method": {"name": "r²SCAN+rVV10 supercell at one k-point, searched from several starting structures in PBEsol, corrected for its size, and set against HSE06's band edges", "program": "VASP 6.6.1, with our DFT code for the band edges and the permittivity, and pydefect 0.10.1 for the correction", "known_error": "Twenty-four acceptors' levels were 0.26 eV from measured ones on average, and mostly too deep; formation energies were 0.5 eV off for Schottky and Frenkel pairs, nearly all in halides, and a like calculation of neutral oxygen vacancies was 0.8 eV off."}, "notes": ["N₂ is taken as no richer than at 1000 K and 1 bar, and all else is at 0 K.", "The remaining notes are on the crystal's structure and ground state.", "The gap in r²SCAN+rVV10 is typically 20 to 30% too narrow, by our tests.", "With spin–orbit coupling a gap in r²SCAN+rVV10 is usually too narrow, so it needn't be nearer the real one than the gap without."], "caution": "Some of these results are doubtful; see the notes after them.", "structure": {"cell": {"a": 4.121, "b": 7.19, "c": 6.796}, "sites": [["Zn", "2a", 0, 0.0901, 0], ["Be", "2a", 0, 0.4222, 0.4972], ["Te", "2a", 0, 0.1013, 0.3837], ["Te", "2a", 0, 0.4316, 0.8623]], "relaxed_in": "r²SCAN+rVV10", "starting_structure": "a calculated one from the Alexandria database"}, "values": {"host_band_gap_eV": 2.57, "stable_charges": [0, -1], "transition_levels": [{"charges": "0/-1", "above_valence_band_eV": 0.06, "below_conduction_band_eV": 2.51, "kind": "shallow acceptor"}], "formation_energy_with_fermi_level_at_valence_band_top_eV": {"0": 3.36, "-1": 3.42}, "formation_energy_with_fermi_level_in_mid_gap_eV": 2.14, "growth_for_these_energies": {"favours_the_defect": "most", "chemical_potentials_from_elements_at_0_K_eV": {"N": -1.77, "Te": 0.0}, "in_equilibrium_with": ["the phases into which the crystal would decompose, in its place", "elemental Te", "solid BeTe from the Materials Project", "solid Be₃N₂ from the Materials Project"]}}, "ground_state": {"method": "r²SCAN+rVV10", "program": "our DFT code", "energy_above_hull_meV_per_atom": 24, "magnetic_order": "none"}, "notes_on_the_results": {"notes": ["Charges from +1 to −1 were calculated, in a supercell of 48 atoms whose images lie 9.9 Å apart. There, at one mean-value k-point, away from Γ, VASP relaxed nine defect structures with PBEsol, and then, with r²SCAN+rVV10, the best at each charge that the defect held. A relaxation stops, often at its first step in the second functional, once it is predicted to gain under 4 meV more in the first or 8 meV in the second, and that gain is counted. One that runs out of steps may have up to 50 meV left. The size correction (after Kumagai and Oba) uses a static permittivity of 9.0 to 9.3 by axis. Of two sites it is on the one that is lowest at a charge of −1, by 0.06 eV in PBEsol. Its other charges were started only there, and on another site its levels may differ.", "Aligned by the mean electrostatic potential, HSE06's valence-band top lies 0.27 eV below r²SCAN+rVV10's, and its conduction-band bottom 0.21 eV above r²SCAN+rVV10's, whose gap is 2.10 eV with the supercell's settings. These values leave out spin–orbit coupling, which narrows the ground state's gap by 0.25 eV. Unless it is said below, a deep level stays put while those edges move, so its depth changes by that edge's shift.", "The level (0/−1) is shallow: no deeper state of its hole was found by a search that began in PBEsol, and a hydrogen-like model with a calculated band mass of 0.4 free-electron masses binds it by roughly 0.064 eV.", "At a charge of −1, it has 3 Be at 1.69 Å and 1 Zn at 2.08 Å, where Te had 3 Be at 2.49 Å and 1 Zn at 2.63 Å, and 3 Be atoms have moved 0.8 Å towards the defect's site.", "These energies put the crystal 24 meV per atom above its competing phases of other formulas, which is within the functional's error, so it is taken as level with them, which narrows the chemical potentials' range or fixes them.", "Only the nearest neighbours are listed, so longer bonds may be left out. HSE06 often makes so wide a gap too narrow, by a few tenths of an eV or, in the widest, by over 2 eV, so levels may lie further from one edge or both than is given, and one just inside the true gap may be missed. The edges' error also passes into the formation energies of charged states, and of those with a shallow or localised carrier."]}, "run_times": {"this_property": ["Our DFT code, r²SCAN single point, 2 runs (8 atoms): 4 s (54 k-points) and 10 s (180 k-points) on 4 vCPUs (AMD EPYC).", "Our DFT code, r²SCAN single point with band energies, 4 runs (8 atoms, 54 k-points): from 6 s (bands at 7 k-points) to 14 s (bands at 78 k-points) on 4 vCPUs (AMD EPYC), summing to 34 s.", "Our DFT code, HSE06 single point with band energies (8 atoms, 54 k-points, bands at 3 k-points): 48 s on 16 vCPUs (AMD EPYC).", "Our DFT code, r²SCAN single point with band energies (8 atoms, 108 k-points, bands at 4 k-points): 16 s on 4 vCPUs (AMD EPYC).", "Our DFT code, r²SCAN DFPT Γ-point phonons, permittivity and Born charges with their ground state (8 atoms, 72 k-points, further k-points of its own for the field's response): 38 s on 16 vCPUs (AMD EPYC).", "pydefect, finite-size charge corrections, 8 runs: 2 s each on 4 vCPUs, summing to 16 s.", "Its runs, timed or not, include those on the perfect crystal, and any on an element, but not those behind its hull of competing phases."]}}